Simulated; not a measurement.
{"formula": "EuBi3V4O16", "space_group": "P-4m2", "property": "Bader charges", "method": {"name": "r²SCAN, with Bader's analysis of the density", "program": "our DFT code", "known_error": "In our tests on over 100 crystals, our DFT code's and VASP's mean charges of an element differed by 0.01 e in the median, and by about 0.3 e at most, in perchlorates, where our DFT code's match a calculation with all the electrons."}, "notes": ["A Bader charge is not an oxidation state: in a salt it's usually smaller, and in an alloy it also counts how the atoms share the space.", "Our own script averages the atoms' charges, and gives any maximum of the density on a bond between two like atoms of a non-metal or metalloid to those atoms.", "The values leave out spin–orbit coupling.", "The remaining notes are on the crystal's structure and ground state.", "r²SCAN puts Eu's filled 4f levels too high, which narrows the gap of a compound of divalent Eu or closes it, and its volume can be 5% too small. It also binds trivalent Eu too weakly, by about 0.6 eV for each Eu atom beyond its usual error, in our test against measurement.", "The ground state's two gaps alone don't show whether spin–orbit coupling has inverted the bands.", "Beside the open 4f shell of trivalent Ce, Eu or Yb, the gap in r²SCAN usually opens at the 4f levels, and was 4 to 8 times too narrow in our tests on five oxides.", "r²SCAN can choose the wrong magnetic order, or give one to a crystal that really has none."], "caution": "The crystal's structure or ground state is in some doubt; see the notes after the results.", "values": {"mean_charges_e": {"Eu": 2.2, "Bi": 2.16, "V": 2.25, "O": -1.11}, "mean_basin_volumes_Å3": {"Eu": 14.7, "Bi": 16.1, "V": 7.6, "O": 15.5}}, "structure": {"cell": {"a": 7.287, "c": 6.426}, "sites": [["Eu", "1a", 0, 0, 0], ["Bi", "1c", 0.5, 0.5, 0.5], ["Bi", "2g", 0, 0.5, 0.2526], ["V", "1b", 0.5, 0.5, 0], ["V", "1d", 0, 0, 0.5], ["V", "2g", 0, 0.5, 0.7544], ["O", "4j", 0.1801, 0, 0.6705], ["O", "4j", 0.3179, 0, 0.0768], ["O", "4k", 0.1812, 0.5, 0.5846], ["O", "4k", 0.3186, 0.5, 0.1695]], "relaxed_in": "r²SCAN", "starting_structure": "a guess, made by putting other elements into another crystal's structure, and relaxing or resizing it with learned potentials"}, "ground_state": {"method": "r²SCAN", "program": "our DFT code", "energy_above_hull_meV_per_atom": 5, "magnetic_order": "ferromagnetic", "kind_of_order_is_decided_in_this_method": false}, "notes_on_the_results": {"notes": ["The remaining notes are on the crystal's structure and ground state.", "Its Eu has a moment of about 6 μB, which marks it as trivalent, or nearly so. The real trivalent ion has no moment in its ground state, since its orbital moment, which is left out here, cancels its spin. r²SCAN also puts its one empty majority-spin 4f level at or just above the Fermi level, which closes any real gap or makes it far too narrow.", "The magnetic order is undecided, since the lowest states are too close to rank with confidence.", "A distortion to a lower symmetry shifts atoms by up to 0.04 Å, which is averaged out in the structure that is given."]}, "run_times": {"this_property": ["Our DFT code, r²SCAN single point with Bader charges (24 atoms, 120 k-points, spin-polarised): 2.7 min on 16 vCPUs (Intel Xeon)."]}}